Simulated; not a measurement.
{"reaction": "Zn(OiPr)2 → ZnH(OiPr) + Me2CO", "what": "β-Hydride elimination from OiPr in diisopropoxozinc, in the gas", "ligands": {"OiPr": "isopropoxo"}, "about": "Each species is calculated as one uncharged molecule in vacuum, in its lowest form found, whatever its form in a real solid, liquid or vapour. Molecules are chosen to fill series, and some have never been made.", "series": ["β-Hydride elimination from OiPr in M(OiPr)2, in the gas", "β-Hydride elimination from X in ZnX2, in the gas", "β-Hydride elimination from OiPr in Zn(OiPr)Z, in the gas"], "method": {"program": "The DFT code, in Gaussian basis sets, with all electrons and scalar relativity (X2C).", "structures": "Shapes, conformers and spins were searched with the learned potential OrbMol-v2. The lowest few of each spin were then relaxed in PBE0-D3(BJ), which also gave the harmonic vibrations. That used x2c-TZVPPall on C and H, and the energies' basis on other atoms.", "energies": "Single points on those structures, each with a search for lower electronic states, in x2c-TZVPPall (quadruple zeta from K on) with added diffuse functions, and with no counterpoise correction. Open shells are unrestricted, and so is a singlet where that lowers it. Each species has the spin that is lowest in ωB97M-V, which is the main method. ωB97M(2) is a double hybrid.", "CCSD(T)": "On restricted Hartree–Fock orbitals, in x2c-TZVPPall, plus MP2's change on going to x2c-QZVPPall with added diffuse functions. Hf to Hg instead have cc-pwCVTZ-PP and cc-pwCVQZ-PP, with core potentials. The valence is correlated, with any shells just under it, and the rest is frozen. It isn't extrapolated to a complete basis.", "thermal_terms": "An ideal gas at 1 bar, of rigid rotors with PBE0-D3(BJ)'s unscaled harmonic vibrations. The entropy of modes under about 100 cm⁻¹ is damped by Grimme's formula. Only one conformer counts, so entropies and free energies of floppy molecules are rough. All the methods share these terms, and the spin–orbit shift.", "charges_and_bond_orders": "Intrinsic charges and spin populations come from the DFT code's own form of intrinsic atomic orbitals, and bond orders are Wiberg–Mayer indices in similar orbitals.", "spin_orbit_coupling": "Only degenerate radicals' first-order lowering is counted, from their PBE0 orbitals, or for a free atom from the DFT code's built-in PBE atom."}, "check_against_measurements": "This kind of step is unchecked, as the check had no such case. On 16 measured enthalpies of reductive elimination (of H2, CH4, SiH4 or a halogen, mostly from groups 13 and 14), ωB97M-V is off by a mean of 11 kJ/mol (3.7%), and passes the marks that were set beforehand.", "check_of_the_search": "Of 139 random reactions that were searched again, with 2.5 times the effort and other random starts, 0 of 263 species and 2 of 32 saddles came out over 4 kJ/mol lower. The largest fall in a barrier was 41 kJ/mol (13%). The reaction enthalpies moved by a mean of 0.1 kJ/mol (0.04%). That leaves out 1 whose repeat hadn't ended.", "products_less_reactants": {"enthalpy_at_298_K_kJ_per_mol": {"ωB97M-V": 65.7, "PBE0-D3(BJ)": 73.5, "r²SCAN-D4": 71.5, "ωB97M(2)": 72.6, "CCSD(T)": 81.3}, "agreement": "The 5 values agree on its sign. They span 16 kJ/mol, or 24% of ωB97M-V's.", "its_parts_kJ_per_mol": {"ωB97M-V electronic energy": 83.6, "spin–orbit shift": 0.0, "PBE0-D3(BJ) zero-point energy": -20.0, "heating to 298 K": 2.0}, "PBE0-D3(BJ)_entropy_at_298_K_J_per_mol_K": 181, "ωB97M-V_Gibbs_energy_at_1_bar_kJ_per_mol": {"298 K": 12, "500 K": -27, "700 K": -66}, "D3(BJ)_dispersion's_part_of_PBE0's_value_kJ_per_mol": 10.4}, "barrier": {"path": "One step, in the reactant's spin, in which a hydrogen moves from the ligand's β carbon to the centre, through a four-membered ring. No other mechanism was searched, and one may be faster.", "search": "It's the lowest found in 32 tries with the learned potential OrbMol-v2, refined in PBE0-D3(BJ). Only the potential's own saddle, which lies close by, was followed downhill to both sides.", "check_against_measurements": "This reaction counts as unchecked, as the check had too few cases like it. A check on 9 measured activation energies (of β-hydride elimination from alkyls of B, Al and Ga, and of the decay of SiH4, Si2H6 and GeH4) missed its marks, as only 5 gave a saddle in PBE0. With ωB97M-V added for such saddles, 9 of the same cases give one, and ωB97M-V is off by a mean of 10 kJ/mol (6.3%), and most on Si2H6, whose saddle lies under its products. Its changes between like molecules are 83% off, and too few are clear for a verdict.", "from_the_separate_reactants_to_the_saddle_without_tunnelling": {"enthalpy_at_298_K_kJ_per_mol": {"ωB97M-V": 133.4, "PBE0-D3(BJ)": 131.2, "r²SCAN-D4": 122.4, "ωB97M(2)": 137.3, "CCSD(T)": 134.3}, "agreement": "The 5 values agree on its sign. They span 15 kJ/mol, or 11% of ωB97M-V's.", "its_parts_kJ_per_mol": {"ωB97M-V electronic energy": 149.6, "spin–orbit shift": 0.0, "PBE0-D3(BJ) zero-point energy": -15.5, "heating to 298 K": -0.7}, "PBE0-D3(BJ)_entropy_at_298_K_J_per_mol_K": -11, "ωB97M-V_Gibbs_energy_at_1_bar_kJ_per_mol": {"298 K": 137, "500 K": 138, "700 K": 139}, "D3(BJ)_dispersion's_part_of_PBE0's_value_kJ_per_mol": -1.1}, "saddle_in_PBE0-D3(BJ)": {"imaginary_wavenumber_cm⁻¹": 615, "breaking": [{"bond": "C–H", "length_Å": 1.608, "order": 0.42}, {"bond": "Zn–O", "length_Å": 1.994, "order": 0.13}], "forming": [{"bond": "Zn–H", "length_Å": 1.641, "order": 0.22}], "moving_hydrogen's_intrinsic_charge_e": -0.34, "centre's_intrinsic_charge_e": 1.45, "atoms_Å": "Zn 0.000 0.000 0.000; C -0.822 -2.791 -1.389; C 0.262 -1.744 -1.389; C 0.884 -1.463 -2.733; O 1.028 -1.673 -0.348; H -0.329 -3.752 -1.570; H -1.311 -2.842 -0.418; H -1.560 -2.623 -2.172; H -0.727 -0.476 -1.392; H 0.136 -1.302 -3.509; H 1.556 -0.609 -2.678; H 1.478 -2.345 -2.994; C 0.710 -0.126 3.158; C 0.969 1.119 2.328; C 2.399 1.161 1.819; O 0.041 1.240 1.276; H -0.324 -0.140 3.507; H 0.887 -1.024 2.557; H 1.370 -0.172 4.028; H 0.805 1.999 2.967; H 2.561 2.059 1.220; H 3.117 1.160 2.642; H 2.604 0.283 1.196"}}, "rates": {"method": "Transition-state theory for this one path, with no tunnelling or recrossing. It's capped where the step or its reverse would outrun the collisions of hard spheres 5 Å across. It's the forward rate alone, in the high-pressure limit, so a small molecule at a reactor's pressure can be far slower, and a surface far faster. The rates aren't checked against measurements, and an error of 10 kJ/mol changes one 8-fold at 300 °C. The methods share their entropies, whose error can be tenfold too, and isn't in the spread.", "200 °C": {"log10_of_the_rate_per_s": {"ωB97M-V": -2.2, "PBE0-D3(BJ)": -2.0, "r²SCAN-D4": -1.0, "ωB97M(2)": -2.7, "CCSD(T)": -2.3}, "spread_across_methods_in_powers_of_ten": 1.6, "in_ωB97M-V": {"set_by": "the saddle", "ΔH_kJ_per_mol": 134, "log10_of_the_prefactor_of_exp(−ΔH/RT)_per_s": 12.5}}, "300 °C": {"log10_of_the_rate_per_s": {"ωB97M-V": 0.4, "PBE0-D3(BJ)": 0.6, "r²SCAN-D4": 1.4, "ωB97M(2)": 0.1, "CCSD(T)": 0.4}, "spread_across_methods_in_powers_of_ten": 1.4, "in_ωB97M-V": {"set_by": "the saddle", "ΔH_kJ_per_mol": 134, "log10_of_the_prefactor_of_exp(−ΔH/RT)_per_s": 12.6}}, "400 °C": {"log10_of_the_rate_per_s": {"ωB97M-V": 2.3, "PBE0-D3(BJ)": 2.5, "r²SCAN-D4": 3.2, "ωB97M(2)": 2.0, "CCSD(T)": 2.3}, "spread_across_methods_in_powers_of_ten": 1.2, "in_ωB97M-V": {"set_by": "the saddle", "ΔH_kJ_per_mol": 133, "log10_of_the_prefactor_of_exp(−ΔH/RT)_per_s": 12.7}}}, "species": [{"species": "Zn(OiPr)2", "name": "diisopropoxozinc", "formula": "C6H14O2Zn", "spin": "singlet", "starts_relaxed": {"by the learned potential": 36, "by DFT, until clearly higher": 3}, "in_PBE0-D3(BJ)": {"bonds_to_the_centre": [{"ligand": "OiPr", "count": 2, "distances_Å": {"Zn–O": 1.759}, "bond_order": 0.48, "relaxed_force_constant_N_per_m": 352, "ligand's_intrinsic_charge_e": -0.7}], "angles_degrees": {"O–Zn–O": [174]}, "centre's_charge_e": {"intrinsic": 1.4, "Bader": 1.21}, "dipole_moment_D": 1.53, "highest_filled_level_eV": -7.41, "orbital_gap_eV": 6.8, "zero_point_energy_kJ_per_mol": 513.1, "entropy_at_298_K_J_per_mol_K": 463, "strongest_harmonic_infrared_bands_[cm⁻¹,km/mol]": [[1010, 136], [1193, 232], [3023, 99], [3103, 161], [3133, 79]], "atoms_Å": "Zn 0.000 0.000 0.000; C 0.075 -2.822 -1.668; C 0.596 -1.517 -2.243; C -0.447 -0.834 -3.109; O 1.068 -0.661 -1.232; H 0.833 -3.289 -1.038; H -0.816 -2.637 -1.056; H -0.205 -3.525 -2.456; H 1.469 -1.743 -2.871; H -1.348 -0.623 -2.521; H -0.061 0.110 -3.497; H -0.743 -1.462 -3.953; C -0.759 3.013 1.053; C -1.665 1.815 1.273; C -2.742 1.727 0.208; O -0.926 0.621 1.361; H 0.017 3.049 1.818; H -0.272 2.945 0.072; H -1.319 3.951 1.080; H -2.156 1.932 2.249; H -3.370 0.850 0.372; H -3.379 2.614 0.205; H -2.286 1.644 -0.786"}}, {"species": "ZnH(OiPr)", "name": "hydrido(isopropoxo)zinc", "formula": "C3H8OZn", "spin": "singlet", "starts_relaxed": {"by the learned potential": 32, "by DFT, until clearly higher": 2}, "in_PBE0-D3(BJ)": {"bonds_to_the_centre": [{"ligand": "H", "count": 1, "distances_Å": {"Zn–H": 1.497}, "bond_order": 0.67, "relaxed_force_constant_N_per_m": 242, "ligand's_intrinsic_charge_e": -0.44}, {"ligand": "OiPr", "count": 1, "distances_Å": {"Zn–O": 1.765}, "bond_order": 0.38, "relaxed_force_constant_N_per_m": 340, "ligand's_intrinsic_charge_e": -0.75}], "angles_degrees": {"H–Zn–O": [175]}, "centre's_charge_e": {"intrinsic": 1.2, "Bader": 0.94}, "dipole_moment_D": 0.97, "highest_filled_level_eV": -7.35, "orbital_gap_eV": 6.9, "zero_point_energy_kJ_per_mol": 273.6, "entropy_at_298_K_J_per_mol_K": 349, "strongest_harmonic_infrared_bands_[cm⁻¹,km/mol]": [[494, 72], [1017, 63], [1201, 162], [2038, 100], [3104, 79]], "atoms_Å": "Zn 0.000 0.000 0.000; H 0.999 0.148 1.104; C -0.254 -1.237 -3.101; C -1.455 -1.051 -2.191; C -1.842 -2.352 -1.508; O -1.237 -0.028 -1.258; H -0.456 -1.968 -3.888; H 0.018 -0.290 -3.569; H 0.606 -1.597 -2.525; H -2.304 -0.727 -2.810; H -2.695 -2.195 -0.848; H -2.102 -3.125 -2.235; H -1.005 -2.727 -0.907"}}, {"species": "Me2CO", "name": "acetone", "formula": "C3H6O", "smiles": "CC(C)=O", "spin": "singlet"}], "run_times": ["search over shapes, conformers and spins, with the learned potential OrbMol-v2, 3 runs (10 to 23 atoms): 17 to 160 s each on 4 vCPUs (AMD EPYC, Intel Xeon).", "PBE0-D3(BJ) relaxations and vibrations, in the DFT code (23 atoms): 358 s on 8 vCPUs (AMD EPYC).", "single points in four functionals, with PBE0's charges and bond orders, in the DFT code, 2 runs (23 atoms): 170 to 172 s each on 8 vCPUs (AMD EPYC).", "PBE0-D3(BJ) relaxations and vibrations, in the DFT code, 2 runs (10 to 13 atoms): 15 to 184 s each on 4 vCPUs (AMD EPYC).", "single points in four functionals, with PBE0's charges and bond orders, in the DFT code, 2 runs (10 to 13 atoms): 29 to 117 s each on 4 vCPUs (AMD EPYC).", "CCSD(T) in a triple-zeta basis, and MP2 in a quadruple-zeta one, in the DFT code, 2 runs (23 atoms): 27 to 34 s each on one H200.", "CCSD(T) in a triple-zeta basis, and MP2 in a quadruple-zeta one, in the DFT code (13 atoms): 78 s on 16 vCPUs (AMD EPYC).", "CCSD(T) in a triple-zeta basis, and MP2 in a quadruple-zeta one, in the DFT code (10 atoms): 11 s on 8 vCPUs (AMD EPYC).", "search for the saddle point, with the learned potential OrbMol-v2 (23 atoms): 370 s on 4 vCPUs (AMD EPYC).", "PBE0-D3(BJ) saddle search and vibrations, in the DFT code (23 atoms): 235 s on 8 vCPUs (AMD EPYC)."]}